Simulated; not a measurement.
{"formula": "WMoS4", "space_group": "P-3m1", "property": "point defect", "of": {"defect": "Yb on W's site"}, "method": {"name": "r²SCAN+rVV10 supercell at one k-point, searched from several starting structures in PBEsol, corrected for its size, and set against HSE06's band edges", "program": "VASP 6.6.1, with our DFT code for the band edges and the permittivity, and pydefect 0.10.1 for the correction", "known_error": "Levels of a 4f shell weren't checked against measurement, but in r²SCAN Eu's lay 1.1 and 2.9 eV nearer the valence band, in two crystals, than an empirical model of spectra puts them; formation energies were 0.5 eV off for Schottky and Frenkel pairs, nearly all in halides, and a like calculation of neutral oxygen vacancies was 0.8 eV off."}, "notes": ["Charges from 0 to −2 were calculated, in a supercell of 108 atoms whose images lie 9.5 Å apart. There, at one mean-value k-point, away from Γ, VASP relaxed eight defect structures with PBEsol, and then, with r²SCAN+rVV10, the best at each charge that the defect held. A relaxation stops, often at its first step in the second functional, once it is predicted to gain under 4 meV more in the first or 8 meV in the second, and that gain is counted. One that runs out of steps may have up to 50 meV left. The size correction (after Kumagai and Oba) uses a static permittivity of 5.6 to 14.0 by axis."], "caution": "Some of these results are doubtful; see the notes after them.", "values": {"host_band_gap_eV": 1.35, "stable_charges": [0, -1, -2], "further_charges_may_be_stable": true, "transition_levels": [{"charges": "0/-1", "above_valence_band_eV": 0.3, "below_conduction_band_eV": 1.05}, {"charges": "-1/-2", "above_valence_band_eV": 0.83, "below_conduction_band_eV": 0.51}], "formation_energy_with_fermi_level_at_valence_band_top_eV": {"0": 3.98, "-1": 4.28, "-2": 5.11}, "formation_energy_with_fermi_level_in_mid_gap_eV": 3.61, "growth_for_these_energies": {"favours_the_defect": "most", "chemical_potentials_from_elements_at_0_K_eV": {"Yb": -5.32, "W": -2.75}, "in_equilibrium_with": ["elemental S", "solid MoS₂ from the Materials Project", "solid Yb₃S₄ (structure by analogy)"]}, "unpaired_electrons": {"0": 2, "-1": 1, "-2": 0}, "capture_of_a_carrier": {"charge_before": -2, "captures": "hole", "zero_phonon_line_eV": 0.83, "relaxation_energy_eV": 0.02, "mean_phonon_energy_meV": null, "huang_rhys_factor": null, "classical_barrier_to_nonradiative_capture_eV": null, "emission_peak_if_radiative_eV": 0.81, "emission_width_at_300_K_eV": 0.08}}, "structure": {"cell": {"a": 3.172, "c": 24.925}, "sites": [["W", "2d", "1/3", "2/3", 0.1253], ["Mo", "2d", "1/3", "2/3", 0.6247], ["S", "2d", "1/3", "2/3", 0.3128], ["S", "2d", "1/3", "2/3", 0.4377], ["S", "2d", "1/3", "2/3", 0.8121], ["S", "2d", "1/3", "2/3", 0.9374]], "relaxed_in": "r²SCAN+rVV10", "starting_structure": "a calculated one from the Alexandria database"}, "ground_state": {"method": "r²SCAN+rVV10", "program": "our DFT code", "energy_above_hull_meV_per_atom": 0, "magnetic_order": "none"}, "notes_on_the_results": {"notes": ["Aligned by the mean electrostatic potential, HSE06's valence-band top lies 0.25 eV below r²SCAN+rVV10's, and its conduction-band bottom 0.09 eV above r²SCAN+rVV10's, whose gap is 1.01 eV with the supercell's settings. These values leave out spin–orbit coupling, which narrows the ground state's gap by 0.02 eV. Unless it is said below, a deep level stays put while those edges move, so its depth changes by that edge's shift.", "At a charge of −2, it has 6 S at 2.55 Å, where W had 6 S at 2.41 Å. At a charge of −1, with one unpaired electron and 69% of the atoms' spin on one Yb, it has 6 S at 2.55 Å, where W had 6 S at 2.41 Å. At a charge of 0, with two unpaired electrons and 42% of the atoms' spin on one Yb, it has 6 S at 2.55 Å, where W had 6 S at 2.41 Å.", "At a charge of −2 the defect can capture a hole from the valence-band top, which frees 0.83 eV. The atoms then move, by 0.9 amu^½ Å in mass-weighted distance, and give 0.02 eV to phonons, so the emission peaks at 0.81 eV. They relax too little within the cell for the phonons' energy to be told from noise, but by a classical estimate the band is 0.08 eV wide at half its height at 300 K. As it came, that energy is 23 meV, for a Huang–Rhys factor of 0.9, which is only for information. The two states' parabolas cross 8.2 eV up, which is the classical barrier to capture without light. Any error in HSE06's gap passes into these energies. This isn't the light of a transition within Yb's own d or f shells, which wasn't calculated. With so little relaxation the barrier can't be told from noise either. In our tests in GaN, this method's emission peaks were 0.15 to 0.9 eV too low.", "Where Yb has a partly filled d or f shell, its levels are less sure, since r²SCAN misplaces such a shell. Spin–orbit coupling is left out, though it is strong in the f shell of Yb. No run was made at a positive charge, since the search stops where PBEsol shows no level of the defect's own for more holes, so such a state isn't ruled out.", "No charge more negative than −2 was calculated, though it may reach one, so a level may be missing, and the formation energy too high. This Yb has four valence electrons fewer than the W that it replaces, so the defect could take electrons as far as a charge of −4, and may well have further acceptor levels. Each charge's spin was chosen in PBEsol, at a k-point that splits degenerate levels, so a higher one may be the true one. Only the nearest neighbours are listed, so longer bonds may be left out.", "The remaining notes are on the crystal's structure and ground state.", "The crystal's relaxation moved far from the starting structure.", "At its size, the gap in r²SCAN+rVV10 is typically 20 to 40% too narrow, by our tests, and can be under half the real one."]}, "run_times": {"this_property": ["Our DFT code, r²SCAN single point, 2 runs (12 atoms): 4 s (49 k-points) and 21 s (225 k-points) on 4 vCPUs.", "Our DFT code, r²SCAN single point with band energies (12 atoms, 144 k-points, bands at 122 k-points): 8 s on 16 vCPUs (AMD EPYC).", "Our DFT code, r²SCAN single point with band energies, 3 runs (12 atoms, 144 k-points): from 6 s (bands at 21 k-points) to 20 s (bands at 17 k-points) on 4 vCPUs, summing to 34 s.", "Our DFT code, HSE06 single point with band energies (12 atoms, 144 k-points, bands at 1 k-point): 1.9 min on 16 vCPUs (AMD EPYC).", "Our DFT code, HSE06 single point (12 atoms, 144 k-points): 61 s on 16 vCPUs (AMD EPYC).", "Our DFT code, r²SCAN DFPT Γ-point phonons, permittivity and Born charges with their ground state (12 atoms, 144 k-points, further k-points of its own for the field's response): 44 s on 16 vCPUs (AMD EPYC).", "pydefect, finite-size charge corrections, 8 runs: 2 to 4 s each on 4 vCPUs, summing to 26 s.", "Its runs, timed or not, include those on the perfect crystal, and any on an element, but not those behind its hull of competing phases."]}}